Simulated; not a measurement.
{"conductor": "NiAl (CsCl type)", "boundary": "Σ31 (651)[-111] symmetric tilt boundary", "disorientation_deg": 17.9, "series": ["The resistance of grain boundaries in NiAl (CsCl type): symmetric tilt about [-111]", "The resistance of the Σ31 (651)[-111] symmetric tilt boundary in cubic conductors"], "method": "Landauer transmission at zero bias between two semi-infinite perfect crystals, from plane-wave PAW DFT in our DFT code, in r²SCAN, PBEsol and LAK (the meta-GGA of Lebeda, Aschebrock and Kümmel), all on one structure. The junction's potential comes from a slab of 300 atoms, with about 15 Å or more of each crystal, k-points that span 57 Å or more, Fermi–Dirac occupations at 300 K and no search for lower electronic states. Each crystal's potential comes from a bulk run of its own. The plane waves fade out smoothly around 480 eV in r²SCAN, 360 eV in PBEsol and 570 eV in LAK. The conductance per area, G, is averaged over the electrons' energies at 300 K, with the atoms at rest, and is summed over 386 inequivalent k-points in r²SCAN, which the program refined. With G₁ and G₂ the perfect crystals' ballistic conductances, the specific resistance is 1/G − (1/G₁ + 1/G₂)/2, a formula that takes the arriving electrons' directions to be randomised. 1 fΩ m² is 10⁻¹⁵ Ω m². In r²SCAN, PBEsol and LAK we left out the program's second self-consistent run, at 300 K and on refined k-points.", "structure_found_by": "The clean boundary is flat, ordered and at 0 K. 4,074 trials on interatomic potentials, ranked by the learned potential PET-MAD, proposed its forms, at the crystal's own composition. r²SCAN relaxed the best in a periodic bicrystal, whose boundaries are about 13 Å apart, and this is the lowest that ended soundly, or the simplest that ties with it. It was then set between two perfect crystals at r²SCAN's lattice, which were held at the offset of that bicrystal's grains, and r²SCAN relaxed the 25 Å between them again, in a slab with about 7 Å or more of each.", "tests": "On 15 ordered grain boundaries in 11 conductors, 25 Å of each crystal in the slab changed the resistance by at most 0.5%. Relaxing a region about 10 Å thicker around each of those boundaries changed its resistance by at most 2%. As a second code, SIESTA with TBtrans repeated 200 of our smaller ordered boundaries in PBEsol, on the same structures and by the same formula. Of those, 95 had a guest, and 183 were drawn at random. It gave no result on 2 more. Our DFT code's whole resistance differed from SIESTA's by a median 1.3%, and by at most 20%.", "lab_check": "We found no usable measurement of the resistance of a boundary or fault in such a compound. On elemental metals' clean boundaries this method missed its lab check, as in earlier studies, since real polycrystals resisted up to several times as much.", "doubts": ["Some of these results are doubtful; see the notes after them."], "results": {"r²SCAN": {"specific_resistance_fOhm_m2": 0.519, "conductance_per_fOhm_m2": 0.6744, "perfect_crystal's_ballistic_conductance_per_fOhm_m2": 1.04, "percent_of_channels_reflected": 35.0, "program's_estimate_of_the_k_sum's_error_in_the_conductance_percent": 0.6}, "PBEsol": {"specific_resistance_fOhm_m2": 0.495, "conductance_per_fOhm_m2": 0.6875, "perfect_crystal's_ballistic_conductance_per_fOhm_m2": 1.04, "percent_of_channels_reflected": 34.0, "program's_estimate_of_the_k_sum's_error_in_the_conductance_percent": 0.7}, "LAK": {"specific_resistance_fOhm_m2": 0.559, "conductance_per_fOhm_m2": 0.656, "perfect_crystal's_ballistic_conductance_per_fOhm_m2": 1.04, "percent_of_channels_reflected": 36.7, "program's_estimate_of_the_k_sum's_error_in_the_conductance_percent": 0.7}}, "range_across_methods_as_percent_of_their_mean": 12.3, "resistivity_that_one_such_boundary_across_a_line_every_10_nm_would_add_uOhm_cm": {"r²SCAN": 5.19, "PBEsol": 4.95, "LAK": 5.59}, "copper_calculated_likewise": {"boundary": "Σ5 (210)[001] symmetric tilt boundary", "specific_resistance_fOhm_m2": {"r²SCAN": 0.142, "PBEsol": 0.14, "LAK": 0.146}, "this_boundary's_over_that": {"r²SCAN": 3.7, "PBEsol": 3.5, "LAK": 3.8}}, "the_boundary": {"about": "In r²SCAN, for the clean boundary in the periodic bicrystal. A bond joins unlike atoms within 3.1 Å. An atom is disturbed if its neighbours lie, as a root mean square, over a tenth of the shortest bond from their places in either grain. The grains are distorted even in their middles, so the bicrystal's two boundaries interact. ", "lattice_constants_A": [2.864, 2.864, 2.864], "energy_J_m2": 1.191, "excess_volume_A3_per_A2": 0.18, "repeat's_area_A2": 64.6, "the_boundary's_plane_is": "no mirror or glide plane", "disturbed_atoms_per_nm2": 44.9, "net_bonds_missing_per_nm2": 13.9, "shortest_distances_A": {"bicrystal": {"Al–Al": 2.62, "Al–Ni": 2.3, "Ni–Ni": 2.51}, "bulk": {"Al–Al": 2.86, "Al–Ni": 2.48, "Ni–Ni": 2.86}}}, "its_electrons": {"method": "r²SCAN", "percent_reflected_at_0.15_eV_below_the_Fermi_level_at_it_and_0.15_eV_above": [37, 35, 34], "least_and_most_Bader_charge_e": {"between_the_crystals": {"Al": [1.61, 2.02], "Ni": [-2.51, -1.29]}, "in_the_lower_crystal": {"Al": 1.94, "Ni": -1.93}}}, "structure": {"repeat_in_the_plane_A": [[4.9602, 0.0, 0.0], [1.6534, 13.0188, 0.0]], "lower_crystal": {"fills_the_heights_below_A": 0.477, "vectors_A": [[-4.9602, 0.0, 0.0], [-1.6534, -13.0188, 0.0], [1.6534, 2.3098, 0.3637]], "atoms_A": [["Ni", -0.007, 3.984, 4.296], ["Al", 0.819, 4.823, 6.478]]}, "atoms_between_A": [["Al", 4.132, 6.924, 0.665], ["Ni", 1.655, 6.922, 0.66], ["Al", 5.784, 9.229, 1.026], ["Ni", 3.304, 9.23, 1.028], ["Al", 2.472, 11.538, 1.382], ["Ni", 4.951, 11.537, 1.384], ["Al", 2.464, 0.828, 1.737], ["Ni", 4.943, 0.831, 1.739], ["Al", 4.12, 3.143, 2.106], ["Ni", 1.641, 3.141, 2.105], ["Al", 0.821, 5.456, 2.481], ["Ni", 3.304, 5.45, 2.48], ["Al", 2.48, 7.762, 2.853], ["Ni", 4.96, 7.766, 2.85], ["Al", 4.137, 10.07, 3.21], ["Ni", 1.656, 10.075, 3.21], ["Al", 5.78, 12.381, 3.553], ["Ni", 3.302, 12.378, 3.556], ["Al", 0.795, 1.666, 3.905], ["Ni", 3.27, 1.667, 3.904], ["Al", 2.451, 3.979, 4.289], ["Ni", 4.931, 3.982, 4.285], ["Al", 4.129, 6.297, 4.671], ["Ni", 1.65, 6.285, 4.673], ["Al", 5.8, 8.601, 5.033], ["Ni", 3.319, 8.616, 5.044], ["Al", 2.517, 10.927, 5.395], ["Ni", 4.999, 10.924, 5.381], ["Al", 2.462, 0.197, 5.741], ["Ni", 4.944, 0.199, 5.722], ["Al", 4.059, 2.481, 6.073], ["Ni", 1.567, 2.487, 6.073], ["Al", 0.785, 4.819, 6.475], ["Ni", 3.269, 4.812, 6.471], ["Al", 2.491, 7.136, 6.842], ["Ni", 4.968, 7.13, 6.88], ["Ni", 1.719, 9.47, 7.192], ["Al", 4.199, 9.466, 7.205], ["Al", 5.848, 11.778, 7.561], ["Ni", 3.39, 11.779, 7.624], ["Al", 0.763, 1.01, 7.932], ["Ni", 3.235, 0.993, 7.957], ["Al", 2.346, 3.278, 8.201], ["Ni", 4.79, 3.311, 8.215], ["Ni", 1.661, 5.673, 8.655], ["Al", 4.135, 5.695, 8.695], ["Ni", 3.353, 8.006, 9.003], ["Al", 5.84, 7.982, 9.014], ["Ni", 5.147, 10.346, 9.343], ["Al", 2.604, 10.355, 9.372], ["Ni", 1.648, 12.573, 9.843], ["Al", 4.153, 12.493, 9.951], ["Ni", 1.574, 1.726, 10.12], ["Al", 4.057, 1.788, 10.111], ["Ni", 3.128, 4.088, 10.255], ["Al", 0.704, 4.076, 10.262], ["Al", 2.596, 6.649, 10.918], ["Ni", 5.122, 6.699, 11.023], ["Ni", 1.788, 8.942, 11.037], ["Al", 4.227, 8.993, 11.056], ["Al", 5.832, 11.041, 11.975], ["Al", 0.882, 0.234, 12.152], ["Ni", 3.36, 0.305, 12.163], ["Al", 2.486, 2.609, 12.202], ["Ni", 4.999, 2.579, 12.199], ["Al", 4.109, 4.865, 12.22], ["Ni", 1.612, 4.846, 12.229], ["Ni", 3.31, 10.84, 12.467], ["Al", 5.834, 8.306, 13.048], ["Ni", 3.378, 8.285, 13.12], ["Al", 2.482, 6.212, 13.884], ["Ni", 4.969, 6.217, 13.897], ["Ni", 3.248, 3.859, 14.178], ["Al", 0.772, 3.833, 14.179], ["Ni", 1.655, 1.498, 14.232], ["Al", 4.127, 1.503, 14.233], ["Ni", 1.645, 12.162, 14.283], ["Al", 4.145, 12.177, 14.354], ["Al", 2.477, 9.886, 14.762], ["Ni", 4.932, 9.837, 14.844], ["Ni", 3.44, 7.641, 15.55], ["Al", 5.88, 7.633, 15.59], ["Al", 4.108, 5.277, 15.95], ["Ni", 1.617, 5.285, 15.956], ["Al", 2.392, 2.901, 16.203], ["Ni", 4.851, 2.905, 16.206], ["Al", 0.786, 0.595, 16.354], ["Ni", 3.258, 0.579, 16.345], ["Al", 5.817, 11.346, 16.632], ["Ni", 3.343, 11.351, 16.653], ["Ni", 1.788, 9.145, 17.178], ["Al", 4.237, 9.125, 17.213], ["Al", 2.526, 6.781, 17.663], ["Ni", 4.995, 6.763, 17.682], ["Al", 0.755, 4.384, 18.028], ["Ni", 3.22, 4.387, 18.026], ["Ni", 1.551, 2.058, 18.312], ["Al", 4.048, 2.053, 18.31], ["Ni", 1.649, 12.79, 18.559], ["Al", 4.13, 12.797, 18.578], ["Ni", 5.071, 10.549, 18.978], ["Al", 2.571, 10.546, 18.984], ["Al", 5.874, 8.251, 19.4], ["Ni", 3.407, 8.242, 19.412], ["Al", 4.121, 5.886, 19.801], ["Ni", 1.639, 5.892, 19.777], ["Al", 2.412, 3.544, 20.153], ["Ni", 4.884, 3.539, 20.155], ["Al", 0.782, 1.237, 20.472], ["Ni", 3.254, 1.242, 20.478], ["Al", 5.82, 11.987, 20.815], ["Ni", 3.346, 11.987, 20.821], ["Al", 4.203, 9.697, 21.198], ["Ni", 1.73, 9.699, 21.198], ["Al", 2.51, 7.371, 21.574], ["Ni", 4.996, 7.374, 21.57], ["Al", 0.805, 5.041, 21.946], ["Ni", 3.28, 5.035, 21.942], ["Al", 4.095, 2.72, 22.313], ["Ni", 1.61, 2.719, 22.314], ["Al", 2.472, 0.422, 22.664], ["Ni", 4.949, 0.422, 22.663], ["Al", 2.509, 11.146, 23.02], ["Ni", 4.992, 11.151, 23.023], ["Al", 5.816, 8.837, 23.382], ["Ni", 3.336, 8.839, 23.381], ["Al", 4.14, 6.519, 23.746], ["Ni", 1.658, 6.517, 23.745], ["Al", 2.47, 4.202, 24.119], ["Ni", 4.95, 4.2, 24.117], ["Al", 0.818, 1.891, 24.487], ["Ni", 3.298, 1.89, 24.486], ["Al", 5.796, 12.604, 24.847], ["Ni", 3.316, 12.604, 24.845], ["Al", 4.152, 10.297, 25.201], ["Ni", 1.673, 10.297, 25.205]], "upper_crystal": {"fills_the_heights_above_A": 25.386, "vectors_A": [[4.9602, 0.0, 0.0], [1.6534, 13.0188, 0.0], [-1.6534, -2.3098, 0.3637]], "atoms_A": [["Ni", 6.621, 9.035, 17.203], ["Al", 5.794, 8.195, 19.385]]}}, "notes_on_the_results": {"doubts": ["Few or none of the search's random starts led straight to this form, so a lower one may well exist.", "The bicrystal in which it was searched was distorted even in its grains' middles, so thicker grains may have another form."]}, "run_times": ["r²SCAN relaxation between two leads, in our DFT code (212 atoms): 18 s on one H200.", "r²SCAN transmission in our DFT code (300 atoms): 320 s on one H100.", "PBEsol transmission in our DFT code (300 atoms): 330 s on one H100.", "LAK transmission in our DFT code (300 atoms): 354 s on one H100."]}